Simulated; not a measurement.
{"formula": "HgCd2S3", "space_group": "Cmc2_1", "property": "Raman spectrum", "method": {"name": "harmonic modes at Γ, from force constants by displacements in r²SCAN+rVV10, and Born charges and Raman tensors by perturbation theory in r²SCAN, with Placzek's formula for a powder's areas at 532 nm and 300 K, off resonance", "program": "The DFT code, with our own scripts for the modes, their symmetries and their areas", "known_error": "In our tests on 40 insulators, half of 110 measured Raman lines were met within 1.4%, and nine in ten within 7%; the line of largest area was the one that is measured strongest in 8 of 10 crystals (whose spectra we took from memory), and no efficiency was set against a measured one."}, "notes": ["Strongest means of largest area. Widths aren't calculated, and a narrow line may stand taller.", "Only a few kinds of bond are examined in naming a mode's motion, so it may also stretch others.", "Polar modes are given at their transverse frequencies, with only the Raman area that is scattered within about 15 cm⁻¹ of those. Their longitudinal and oblique waves scatter at other frequencies, and are left out of the lines, the total and the shares.", "Stability away from Γ wasn't calculated.", "The values leave out spin–orbit coupling.", "The remaining notes are on the crystal's structure and ground state.", "Without spin–orbit coupling, a narrow gap in r²SCAN+rVV10 of a compound of Sb, Te, Hg or Tl can be too wide as well as too narrow."], "caution": "Some of these results are doubtful; see the notes after them.", "values": {"lines_allowed_by_symmetry": 33, "strongest_line_cm-1": 209, "strongest_line_percent_of_area": 25, "strongest_line_efficiency_1e-9_per_cm_per_sr": 200, "total_efficiency_1e-9_per_cm_per_sr": 790, "lines": [{"frequency_cm-1": 28, "symmetry": "A1", "area_percent_of_strongest": null, "kinetic_energy_and_motion": "Hg 70%, Cd 21%"}, {"frequency_cm-1": 29, "symmetry": "A2", "area_percent_of_strongest": null, "kinetic_energy_and_motion": "Hg 64%, Cd 25%"}, {"frequency_cm-1": 41, "symmetry": "B2", "area_percent_of_strongest": null, "kinetic_energy_and_motion": "Hg 75%, Cd 18%"}, {"frequency_cm-1": 43, "symmetry": "A1", "area_percent_of_strongest": null, "kinetic_energy_and_motion": "Cd 46%, Hg 44%"}, {"frequency_cm-1": 51, "symmetry": "B1", "area_percent_of_strongest": 33, "kinetic_energy_and_motion": "Cd 49%, Hg 43%"}, {"frequency_cm-1": 53, "symmetry": "B2", "area_percent_of_strongest": 20, "kinetic_energy_and_motion": "Cd 52%, Hg 38%"}, {"frequency_cm-1": 55, "symmetry": "A2", "area_percent_of_strongest": 14, "kinetic_energy_and_motion": "Cd 71%, Hg 17%"}, {"frequency_cm-1": 59, "symmetry": "A1", "area_percent_of_strongest": 16, "kinetic_energy_and_motion": "Cd 72%, Hg 18%"}, {"frequency_cm-1": 63, "symmetry": "A2", "area_percent_of_strongest": "<1", "kinetic_energy_and_motion": "Cd 88%"}, {"frequency_cm-1": 64, "symmetry": "B1", "area_percent_of_strongest": 2, "kinetic_energy_and_motion": "Cd 88%"}, {"frequency_cm-1": 111, "symmetry": "B2", "area_percent_of_strongest": "<1", "kinetic_energy_and_motion": "Cd 63%, Hg 32%"}, {"frequency_cm-1": 116, "symmetry": "A1", "area_percent_of_strongest": 5, "kinetic_energy_and_motion": "Cd 75%, Hg 21%"}, {"frequency_cm-1": 120, "symmetry": "A2", "area_percent_of_strongest": "<1", "kinetic_energy_and_motion": "Cd 82%"}, {"frequency_cm-1": 120, "symmetry": "B1", "area_percent_of_strongest": "<1", "kinetic_energy_and_motion": "Cd 83%"}, {"frequency_cm-1": 127, "symmetry": "B2", "area_percent_of_strongest": "<1", "kinetic_energy_and_motion": "Cd 88%"}, {"frequency_cm-1": 209, "symmetry": "A1", "area_percent_of_strongest": 100, "kinetic_energy_and_motion": "S 82%; stretches Hg–S and Cd–S"}, {"frequency_cm-1": 217, "symmetry": "B2", "area_percent_of_strongest": 35, "kinetic_energy_and_motion": "S 81%, Cd 16%; stretches Cd–S and Hg–S"}, {"frequency_cm-1": 219, "symmetry": "B1", "area_percent_of_strongest": 31, "kinetic_energy_and_motion": "S 80%, Cd 17%; stretches Cd–S and Hg–S"}, {"frequency_cm-1": 236, "symmetry": "A2", "area_percent_of_strongest": 26, "kinetic_energy_and_motion": "S 87%; stretches Hg–S and Cd–S"}, {"frequency_cm-1": 238, "symmetry": "A1", "area_percent_of_strongest": 35, "kinetic_energy_and_motion": "S 86%; stretches Cd–S and Hg–S"}, {"frequency_cm-1": 261, "symmetry": "B2", "area_percent_of_strongest": 5, "kinetic_energy_and_motion": "S 93%; stretches Hg–S and Cd–S"}, {"frequency_cm-1": 264, "symmetry": "A1", "area_percent_of_strongest": 13, "kinetic_energy_and_motion": "S 93%; stretches Cd–S and Hg–S"}, {"frequency_cm-1": 269, "symmetry": "B1", "area_percent_of_strongest": 8, "kinetic_energy_and_motion": "S 94%; stretches Cd–S"}, {"frequency_cm-1": 270, "symmetry": "A2", "area_percent_of_strongest": "<1", "kinetic_energy_and_motion": "S 94%; stretches Cd–S"}, {"frequency_cm-1": 273, "symmetry": "B2", "area_percent_of_strongest": 1, "kinetic_energy_and_motion": "S 97%; stretches Hg–S"}, {"frequency_cm-1": 275, "symmetry": "B2", "area_percent_of_strongest": 10, "kinetic_energy_and_motion": "S 88%; stretches Cd–S"}, {"frequency_cm-1": 275, "symmetry": "A1", "area_percent_of_strongest": 19, "kinetic_energy_and_motion": "S 95%; stretches Hg–S and Cd–S"}, {"frequency_cm-1": 276, "symmetry": "A2", "area_percent_of_strongest": 9, "kinetic_energy_and_motion": "S 88%; stretches Cd–S"}, {"frequency_cm-1": 284, "symmetry": "A2", "area_percent_of_strongest": "<1", "kinetic_energy_and_motion": "S 93%; stretches Cd–S"}, {"frequency_cm-1": 284, "symmetry": "B1", "area_percent_of_strongest": 2, "kinetic_energy_and_motion": "S 93%; stretches Cd–S"}, {"frequency_cm-1": 298, "symmetry": "A1", "area_percent_of_strongest": 9, "kinetic_energy_and_motion": "S 92%; stretches Cd–S"}, {"frequency_cm-1": 298, "symmetry": "B2", "area_percent_of_strongest": "<1", "kinetic_energy_and_motion": "S 97%; stretches Cd–S"}, {"frequency_cm-1": 298, "symmetry": "B1", "area_percent_of_strongest": 5, "kinetic_energy_and_motion": "S 92%; stretches Cd–S"}], "optical_modes_by_where_symmetry_allows_them": {"Raman": "8A2", "Raman and infrared": "9A1 + 7B1 + 9B2"}, "mean_electronic_permittivity": 6.33}, "structure": {"cell": {"a": 12.447, "b": 7.189, "c": 6.767}, "sites": [["Hg", "4a", 0, 0.1678, 0], ["Cd", "8b", 0.1669, 0.3331, 0.4997], ["S", "4a", 0, 0.1683, 0.6216], ["S", "8b", 0.1679, 0.3351, 0.125]], "relaxed_in": "r²SCAN+rVV10", "starting_structure": "a calculated one from the Alexandria database"}, "ground_state": {"method": "r²SCAN+rVV10", "program": "dft", "energy_above_hull_meV_per_atom": 17, "magnetic_order": "none"}, "notes_on_the_results": {"notes": ["Its lines under 50 cm⁻¹ aren't counted among the strongest, in the shares or in the efficiencies. They lie close to the laser's own line, and their areas go nearly as the inverse square of an unsure frequency. As calculated, and in percent of the strongest line above 50 cm⁻¹, those areas are 179 at 28, 145 at 29, 13 at 41 and 168 at 43 cm⁻¹.", "In the vibration at 209 cm⁻¹, with the largest move of an atom taken as 0.1 Å, the first-order changes of length include −0.03 to +0.07 Å for Cd–S (2.53 to 2.54 Å long) and −0.05 to +0.11 Å for Hg–S (2.55 to 2.56 Å long).", "For the three strongest lines above 50 cm⁻¹, the sites with at least 15% of the kinetic energy are: S1 (51%) and S2 (30%) in the A1 line at 209 cm⁻¹; S2 (56%) and S1 (31%) in the A1 line at 238 cm⁻¹; S1 (42%), S2 (39%) and Cd (16%) in the B2 line at 217 cm⁻¹. An element's sites are numbered in the structure's order.", "With a least direct gap of only 0.99 eV in r²SCAN+rVV10, the Raman strengths are rough, and in our test a gap of 1.2 eV gave ZnO the wrong strongest line. They grow fast as a gap narrows, so any error in the gap shows in them, and a laser of 2.33 eV that is near the real gap, or above it, gives other strengths, by resonance."]}, "run_times": {"this_property": ["r²SCAN+rVV10 finite-difference Γ-point phonons with their ground state (12 atoms, 96 k-points): 2.8 min on 16 vCPUs (AMD EPYC).", "r²SCAN DFPT permittivity and Born charges with their ground state (12 atoms, 96 k-points, 336-point k-mesh for the density and further k-points of its own for the field's response): 2.5 min on 16 vCPUs (AMD EPYC).", "r²SCAN DFPT Raman tensors and χ⁽²⁾ with their ground state (12 atoms, 4×4×4 k-mesh, 8×8×8 k-mesh for the density and further k-points of its own for the field's response): 19 min on 16 vCPUs (AMD EPYC).", "Together these used 6.6 vCPU-hours."]}}